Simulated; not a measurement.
{"material": "amorphous Al₅₀Ge₅₀ oxide", "nominal_atomic_percent": {"Al": 18.18, "Ge": 18.18, "O": 63.64}, "how_its_cells_were_made": "The learned potential PET-MAD-S 1.6 cooled 6 melts of about 99 atoms (starting temperature 3200 to 3900 K) at 71 to 87 K/ps, with its pressure corrected to DFT's, to 45% of their starting temperature, and then to 300 K in a few ps. VASP, in r²SCAN+rVV10 without spin, then relaxed each glass's atoms and volume at 0 K. Springs kept the hot anions from pairing. So fast a quench leaves more disorder than a real glass has, and the composition may really crystallise or unmix.", "cell": "Number 3 of 6. One cell's values scatter about the glass's.", "atoms_in_the_cell": {"Al": 18, "Ge": 18, "O": 63}, "structure": {"method": "A learned potential's quench, last relaxed in r²SCAN+rVV10 by our DFT code.", "cubic_cell_side_angstrom": 10.759, "positions_angstrom": {"Al": [[6.91, 3.54, 10.39], [5.44, 6.79, 2.33], [0.08, 7.07, 9.86], [8.77, 1.45, 8.8], [3.34, 0.76, 10.31], [2.93, 5.8, 0.39], [3.73, 6.53, 8.35], [5.85, 7.15, 10.47], [6.76, 7.33, 7.79], [9.54, 9.19, 7.48], [5.7, 2.66, 7.44], [9.37, 5.06, 4.19], [4.11, 6.12, 5.2], [10.41, 1.39, 0.95], [4.61, 2.26, 1.37], [3.89, 3.57, 9.28], [1.94, 8.67, 0.34], [0.93, 10.39, 5.96]], "Ge": [[0.61, 10.65, 9.37], [6.47, 9.81, 4.32], [6.79, 5.22, 5.79], [8.26, 6.57, 0.26], [3.89, 0.43, 5.71], [4.43, 9.42, 9.05], [9.24, 8.37, 4.55], [3.14, 3.1, 3.89], [2.58, 4.03, 6.79], [5.52, 9.95, 1.31], [0.77, 9.81, 2.87], [7.59, 1.3, 0.98], [6.8, 10.74, 7.31], [0.67, 4.17, 1.99], [3.3, 8.73, 3.67], [0.3, 2.51, 4.88], [9.41, 6.51, 6.97], [10.71, 4.16, 8.39]], "O": [[0.25, 10.29, 7.7], [8.97, 1.3, 1.96], [3.43, 5.23, 9.58], [10.05, 8.91, 3.08], [2.55, 10.65, 6.62], [7.67, 5.26, 4.33], [3.33, 4.37, 5.07], [9.68, 3.47, 4.81], [3.17, 5.77, 6.88], [7.82, 5.67, 7.28], [4.63, 9.74, 4.78], [6.32, 2.6, 1.13], [6.36, 10.66, 2.81], [3.01, 7.4, 4.68], [4.58, 0.4, 9.08], [7.64, 4.96, 0.17], [2.05, 8.69, 2.14], [3.04, 9.74, 10.4], [8.05, 2.22, 10.25], [3.68, 2.53, 10.66], [4.55, 6.39, 0.83], [5.41, 6.67, 8.81], [4.13, 3.35, 2.56], [3.54, 1.47, 4.36], [1.36, 3.07, 3.42], [4.29, 0.51, 1.24], [9.81, 2.71, 8.15], [6.87, 7.18, 1.32], [7.34, 10.53, 5.62], [0.48, 9.08, 10.19], [9.96, 0.7, 10.09], [3.88, 3.06, 7.57], [5.07, 5.98, 3.74], [1.76, 1.11, 9.67], [7.53, 8.39, 4.08], [10.4, 5.34, 9.62], [5.7, 3.51, 9.14], [5.27, 0.99, 6.6], [5.96, 9.21, 7.86], [5.29, 8.83, 10.6], [3.38, 8.24, 8.3], [5.69, 6.58, 6.2], [6.9, 10.61, 0.36], [0.22, 3.01, 0.83], [10.52, 5.14, 6.89], [1.69, 3.91, 8.35], [0.81, 0.31, 1.73], [1.8, 7.02, 10.55], [0.14, 0.81, 4.88], [7.52, 7.37, 9.6], [8.47, 10.47, 8.11], [7.15, 1.65, 7.88], [1.57, 2.78, 6.03], [4.75, 8.57, 2.48], [2.13, 4.99, 1.65], [9.7, 6.71, 5.08], [1.88, 9.81, 4.28], [10.27, 7.62, 8.18], [10.22, 5.17, 2.69], [6.08, 3.71, 6.12], [9.79, 7.21, 0.54], [10.21, 9.21, 5.77], [8.24, 8.04, 6.89]]}}, "density": {"method": "The volume that VASP's r²SCAN+rVV10 gave after the learned potential's quench.", "known_error": "It was 4% from the measured density (root mean square) in 45 oxide glasses and dense films.", "g_per_cm3": 3.73}, "thermal_conductivity": {"method": "Calculated by the harmonic theory of Allen and Feldman, in r²SCAN+rVV10 without spin, by our plane-wave PAW DFT code. That relaxed the cell's atoms again at its volume, to 0.003 eV/Å, and found its force constants by perturbation theory, at 500 eV and Γ. They were interpolated to 4×4×4 wavevectors, with the long-ranged forces of the Born charges. A mode's diffusivity sums its couplings to the others by the heat flux, and we gave that sum's delta function a Gaussian's standard deviation of 1.4 meV, which is four spacings of the lower half of the modes. The modes have Bose–Einstein statistics, and the structure is frozen at every temperature. Anharmonicity, the long free paths of sound waves, any electrons' heat and a film's interfaces are left out.", "known_error": "It usually reads low, and it failed its check on films. For about 55 bulk oxide glasses at room temperature, it gave a median 0.8 of the measured value, and 0.65 to 1.1 for eight in ten. About a quarter of those were measured as diffusivities, which we multiplied by our own heat capacities. For 19 oxide and nitride films the median was 0.8 too, but that range was 0.5 to 1.6, and it predicted the changes between one laboratory's films no better than assuming none. In–Zn and In–Ga–Zn oxides read 0.45 to 0.75, and no oxide of Hf or Zr could be checked. Other temperatures are nearly unchecked, and the cold values can be much lower still, as Si₃N₄'s was at 100 K.", "at_300_k_w_per_m_k": 0.848, "along_x_y_and_z_at_300_k_w_per_m_k": [0.889, 0.831, 0.824], "by_temperature_w_per_m_k": {"100 K": 0.413, "150 K": 0.581, "200 K": 0.7, "250 K": 0.786, "300 K": 0.848, "400 K": 0.93, "500 K": 0.977, "600 K": 1.01}}, "dielectric_response": {"method": "Perturbation theory in r²SCAN+rVV10 by our DFT code, on a shifted 2×2×2 mesh, with the ions' part from the harmonic modes at Γ. One soft mode can dominate that part in a cell.", "known_error": "These weren't themselves checked against measurements. In 356 oxide cells both constants were a median 2% above those of a method in VASP, whose static constant erred by about 25% against measured oxides. That one was 1.6 to 1.8 times too high for five of nine films with much La or Zr, and only 0.4 to 0.6 of the four highest measured constants, those of Nb₂O₅, SrTa₂O₆, LaLuO₃ and a bismuth borate.", "electronic_dielectric_constant": 2.9, "static_dielectric_constant": 7.66, "mean_born_charges_e": {"Al": 2.82, "Ge": 3.35, "O": -1.76}}, "run_times": ["r²SCAN+rVV10 relaxation, perturbation theory with a field and Allen–Feldman sums in our DFT code (99 atoms): 384 s on 16 vCPUs (AMD EPYC)."]}